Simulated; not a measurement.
{"material": "amorphous Y₄₃Si₄₁Al₁₆ oxide", "family": "silicate, aluminate and oxynitride glasses", "design": {"Al": 16, "Mg": 0, "Sr": 0, "La": 0, "Y": 43, "Sc": 0, "Ta": 0, "Ti": 0, "nitrogen": 0}, "nominal_atomic_percent": {"Y": 15.9, "Si": 15.16, "Al": 5.92, "O": 63.03}, "method": "A learned potential (a NEP fitted to r²SCAN) cooled 16 melts of about 401 atoms from 3696 K at 7 K/ps in LAMMPS. Anions were kept from pairing in the melts, and any percentage of N in the name is of the anions. The densities and neighbours are the potential's, at 300 K, over the 16 that stayed amorphous. The mean coordination counts the anions around a cation, which lie within 2.4 Å of Al, 2.1 Å of Si and 3 Å of Y. The neighbours are counted in the same way. The rest are means over small cells, which the potential quenched faster. r²SCAN in the DFT code relaxed the atoms without spin, in a cell whose volume the potential had set, and HSE06 was run on the result. A gap lies between a cell's highest filled and lowest empty levels at Γ, so tail and defect states count. The formation energy is from the elements' crystals and O₂ and N₂ molecules, with no correction. The quench is many orders of magnitude faster than any real melt's, and the glass has no hydrogen or pores, so a deposited film may be denser or lighter. This composition may crystallise or unmix when it is really melted.", "check_against_measurements": {"summary": "This method's density was compared with 56 measurements on bulk silicate, aluminate and oxynitride glasses, of which 23 were new after the potential's last refit. It was 4% low on average and 11% low at worst, in the only glass with Ta, and a change between two glasses was off by 3.7% (root mean square). Only one glass had Ti, and every one with nitrogen also had Mg, Sr, Sc, Y or La. The number density is the same quantity over the known mean mass, so it has the same errors. No deposited film was compared, and nor was any gap, formation energy or coordination number.", "properties": {"density": {"bar": "met", "least_change_taken_as_resolved": "8%"}, "number density": {"bar": "met", "least_change_taken_as_resolved": "8%"}}}, "density_g_per_cm3": {"mean": 3.732, "standard_error": 0.013}, "atoms_per_nm3": {"mean": 74.737, "standard_error": 0.251}, "mean_coordination": {"mean": 5.19, "standard_error": 0.011}, "formation_energy_ev_per_atom": {"mean": -3.345, "standard_error": 0.004}, "r2scan_gap_ev": {"mean": 4.761, "standard_error": 0.056}, "hse06_gap_ev": {"mean": 5.841, "standard_error": 0.057}, "each_glass_density_g_per_cm3": [3.735, 3.675, 3.742, 3.783, 3.727, 3.821, 3.723, 3.784, 3.762, 3.615, 3.722, 3.758, 3.735, 3.73, 3.755, 3.637], "neighbours": {"Al": {"O": {"number": 4.256, "distance_angstrom": 1.798}}, "Si": {"O": {"number": 4.006, "distance_angstrom": 1.637}}, "Y": {"O": {"number": 6.667, "distance_angstrom": 2.374}}}, "small_cells": {"asked": 6, "relaxed": 6, "with_hse06": 6, "whose_relaxation_ended_early": 0, "with_crystalline_order": 0}, "run_times": ["a learned potential's quench at 7 K/ps in LAMMPS, 4 melts to a run, 4 runs (403 atoms): 2,649 to 4,757 s each on 4 vCPUs (AMD EPYC, Intel Xeon).", "a learned potential's quench of 6 small cells in LAMMPS (81 atoms): 283 s on 4 vCPUs (AMD EPYC).", "r²SCAN relaxation, 6 runs (79 to 81 atoms): 26 to 73 s each on 16 vCPUs (AMD EPYC, Intel Xeon).", "r²SCAN single point, 6 runs (79 to 81 atoms): 6 to 20 s each on 16 vCPUs (AMD EPYC, Intel Xeon).", "HSE06 single point, 6 runs (79 to 81 atoms): 12 to 41 s each on 16 vCPUs (AMD EPYC, Intel Xeon)."]}